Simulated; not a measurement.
{"material": "Si₀.₇₅Ge₀.₂₅/Si₀.₅Ge₀.₅ on Si₀.₅Ge₀.₅(110)", "family": "junctions of silicon, germanium and tin", "design": {"substrate": "Si0.5Ge0.5", "face": "110", "first": "Si0.75Ge0.25", "second": "Si0.5Ge0.5"}, "junction": "Si₀.₇₅Ge₀.₂₅/Si₀.₅Ge₀.₅ on Si₀.₅Ge₀.₅(110)", "substrate": "Si0.5Ge0.5", "face": "110", "method": "VASP. Each layer is strained to the substrate's lattice and relaxed in r²SCAN+rVV10. Its band edges are HSE06's, plus the shift that spin–orbit coupling gives the valence edge in r²SCAN. A superlattice of the two, relaxed in r²SCAN, lines them up. An alloy's conduction edge is the centre of its lowest unfolded valley. Its valence edge comes from the centre of its cell's three top levels, split again by the standard three-band formula, with its parents' calculated splitting under this strain and the cell's own strength of spin–orbit coupling.", "check_against_measurements": {"summary": "Against 19 measured junctions on (001), the barrier for holes missed by 0.10 eV on average, which passed narrowly. Most were measured by only one laboratory each, 17 have pure silicon as one side, and only three differ in tin, by up to 10%. The four barriers for electrons all join silicon to alloys with at most 35% germanium, so those in germanium-rich or tin alloys are unchecked, as are junctions of germanium with its tin alloys, the (110) face and the gaps.", "properties": {"barrier for holes": {"bar": "met", "least_change_taken_as_resolved": "0.2 eV"}, "barrier for electrons": {"bar": "missed, with only four measured junctions against the six needed, though those were 0.05 eV off on average", "least_change_taken_as_resolved": "0.2 eV"}}}, "limits": "The atoms are at rest and the interfaces abrupt. Each layer is taken as coherent and uniform, whether or not it could be grown so. This method's gaps are mostly too small, by up to about 0.3 eV in cubic III–V compounds, 0.5 in cubic II–VI ones and 0.9 in ZnO, so it can close a narrow gap that is really open. Against the centre of the top levels in cells of 256 atoms, in r²SCAN without spin–orbit coupling, an alloy's valence edge was mostly within 0.04 eV, but up to 0.12 too low in alloys of very unlike anions, whose highest, partly localised level lay up to 0.18 above it. The small cell also mixes the valleys, so the conduction edge can lie 0.3 eV above the cell's lowest level, and is then uncertain by about 0.1.", "definition": "A barrier is the step in energy that a carrier meets in passing from the first layer into the second, as the mean of the superlattice's two interfaces. For electrons it is the second layer's conduction edge less the first's, and for holes the first layer's valence edge less the second's.", "barriers_eV": {"HSE06": {"electrons": 0.156, "holes": -0.112}, "HSE06 with spin–orbit coupling": {"electrons": 0.156, "holes": -0.155}}, "alignment_as_calculated": "of type II, with electrons in the first layer and holes in the second, whose edges lie 0.84 eV apart, though its smaller barrier is near enough to zero for the method's error to change the type", "first_layer": {"material": "Si0.75Ge0.25", "cell": "one special quasirandom structure of 32 atoms", "unstrained_a_by_Vegards_law_A": 5.486, "mean_strain_in_plane_percent": 1.0, "strain_along_growth_axis_percent": -0.62, "mean_tensile_stress_in_plane_GPa": 2.3, "mean_bond_lengths_A": {"Ge–Ge": 2.446, "Si–Ge": 2.401, "Si–Si": 2.37}, "band_gap_eV": {"HSE06": 1.006, "HSE06 with spin–orbit coupling": 0.99}, "HSE06_valleys_above_conduction_edge_eV": {"Δ": [0.0, 0.0, 0.03], "X": [0.1, 0.13, 0.07], "L": [0.59, 0.6, 0.78, 0.78], "Γ": [1.92]}, "splitting_of_top_two_valence_bands_from_its_parents_under_this_strain_eV": 0.102, "small_cells_own_highest_level_above_the_valence_edge_eV": 0.009, "structure_before_relaxing": {"cell_A": [[7.836, 0.0, 0.0], [0.0, 11.082, 0.0], [0.0, 0.0, 7.712]], "symbols": ["Si", "Si", "Si", "Ge", "Si", "Si", "Si", "Si", "Ge", "Si", "Si", "Si", "Ge", "Si", "Si", "Si", "Si", "Si", "Si", "Si", "Si", "Ge", "Ge", "Si", "Ge", "Si", "Ge", "Si", "Si", "Ge", "Si", "Si"], "positions_A": [[0.0, 0.0, 0.964], [0.0, 1.385, 2.892], [1.959, 2.77, 2.892], [1.959, 4.156, 0.964], [0.0, 0.0, 4.82], [0.0, 1.385, 6.748], [1.959, 2.77, 6.748], [1.959, 4.156, 4.82], [0.0, 5.541, 0.964], [0.0, 6.926, 2.892], [1.959, 8.312, 2.892], [1.959, 9.697, 0.964], [0.0, 5.541, 4.82], [0.0, 6.926, 6.748], [1.959, 8.312, 6.748], [1.959, 9.697, 4.82], [3.918, 0.0, 0.964], [3.918, 1.385, 2.892], [5.877, 2.77, 2.892], [5.877, 4.156, 0.964], [3.918, 0.0, 4.82], [3.918, 1.385, 6.748], [5.877, 2.77, 6.748], [5.877, 4.156, 4.82], [3.918, 5.541, 0.964], [3.918, 6.926, 2.892], [5.877, 8.312, 2.892], [5.877, 9.697, 0.964], [3.918, 5.541, 4.82], [3.918, 6.926, 6.748], [5.877, 8.312, 6.748], [5.877, 9.697, 4.82]]}, "structure_after_relaxing": {"cell_A": [[7.836, 0.0, 0.0], [0.0, 11.082, 0.0], [0.0, 0.0, 7.711]], "symbols": ["Si", "Si", "Si", "Ge", "Si", "Si", "Si", "Si", "Ge", "Si", "Si", "Si", "Ge", "Si", "Si", "Si", "Si", "Si", "Si", "Si", "Si", "Ge", "Ge", "Si", "Ge", "Si", "Ge", "Si", "Si", "Ge", "Si", "Si"], "positions_A": [[0.008, 0.001, 0.968], [-0.003, 1.381, 2.899], [1.959, 2.722, 2.919], [1.95, 4.114, 0.967], [0.004, -0.005, 4.814], [0.024, 1.366, 6.738], [1.938, 2.748, 6.718], [1.976, 4.135, 4.814], [-0.02, 5.564, 0.968], [0.024, 6.962, 2.897], [1.958, 8.315, 2.896], [1.956, 9.702, 0.975], [0.007, 5.541, 4.815], [-0.003, 6.979, 6.742], [1.938, 8.342, 6.744], [1.953, 9.707, 4.809], [3.912, -0.026, 0.987], [3.921, 1.373, 2.895], [5.878, 2.745, 2.896], [5.885, 4.142, 0.995], [3.916, -0.031, 4.795], [3.892, 1.36, 6.743], [5.9, 2.772, 6.742], [5.86, 4.163, 4.787], [3.936, 5.533, 0.989], [3.893, 6.939, 2.92], [5.877, 8.32, 2.9], [5.881, 9.728, 0.948], [3.911, 5.515, 4.795], [3.922, 6.958, 6.718], [5.898, 8.35, 6.74], [5.884, 9.734, 4.836]]}}, "second_layer": {"material": "Si0.5Ge0.5", "cell": "one special quasirandom structure of 32 atoms", "unstrained_a_by_Vegards_law_A": 5.541, "mean_strain_in_plane_percent": 0.0, "strain_along_growth_axis_percent": -0.19, "mean_tensile_stress_in_plane_GPa": 0.3, "mean_bond_lengths_A": {"Ge–Ge": 2.439, "Si–Ge": 2.397, "Si–Si": 2.359}, "band_gap_eV": {"HSE06": 1.05, "HSE06 with spin–orbit coupling": 0.991}, "HSE06_valleys_above_conduction_edge_eV": {"Δ": [0.02, 0.02, 0.0], "X": [0.17, 0.17, 0.13], "L": [0.42, 0.42, 0.44, 0.44], "Γ": [1.46]}, "splitting_of_top_two_valence_bands_from_its_parents_under_this_strain_eV": 0.0, "small_cells_own_highest_level_above_the_valence_edge_eV": 0.014, "structure_before_relaxing": {"cell_A": [[7.836, 0.0, 0.0], [0.0, 11.082, 0.0], [0.0, 0.0, 7.836]], "symbols": ["Ge", "Si", "Ge", "Ge", "Ge", "Si", "Si", "Si", "Ge", "Ge", "Si", "Ge", "Ge", "Ge", "Ge", "Si", "Si", "Si", "Si", "Ge", "Si", "Si", "Ge", "Si", "Si", "Ge", "Ge", "Ge", "Si", "Ge", "Si", "Si"], "positions_A": [[0.0, 0.0, 0.98], [0.0, 1.385, 2.939], [1.959, 2.77, 2.939], [1.959, 4.156, 0.98], [0.0, 0.0, 4.898], [0.0, 1.385, 6.857], [1.959, 2.77, 6.857], [1.959, 4.156, 4.898], [0.0, 5.541, 0.98], [0.0, 6.926, 2.939], [1.959, 8.312, 2.939], [1.959, 9.697, 0.98], [0.0, 5.541, 4.898], [0.0, 6.926, 6.857], [1.959, 8.312, 6.857], [1.959, 9.697, 4.898], [3.918, 0.0, 0.98], [3.918, 1.385, 2.939], [5.877, 2.77, 2.939], [5.877, 4.156, 0.98], [3.918, 0.0, 4.898], [3.918, 1.385, 6.857], [5.877, 2.77, 6.857], [5.877, 4.156, 4.898], [3.918, 5.541, 0.98], [3.918, 6.926, 2.939], [5.877, 8.312, 2.939], [5.877, 9.697, 0.98], [3.918, 5.541, 4.898], [3.918, 6.926, 6.857], [5.877, 8.312, 6.857], [5.877, 9.697, 4.898]]}, "structure_after_relaxing": {"cell_A": [[7.836, 0.0, 0.0], [0.0, 11.082, 0.0], [0.0, 0.0, 7.821]], "symbols": ["Ge", "Si", "Ge", "Ge", "Ge", "Si", "Si", "Si", "Ge", "Ge", "Si", "Ge", "Ge", "Ge", "Ge", "Si", "Si", "Si", "Si", "Ge", "Si", "Si", "Ge", "Si", "Si", "Ge", "Ge", "Ge", "Si", "Ge", "Si", "Si"], "positions_A": [[0.0, 0.056, 0.978], [-0.028, 1.412, 2.95], [1.974, 2.743, 2.963], [1.99, 4.135, 0.947], [-0.0, -0.003, 4.888], [0.028, 1.412, 6.826], [1.974, 2.744, 6.813], [1.989, 4.134, 4.916], [-0.0, 5.544, 0.978], [0.031, 6.956, 2.951], [1.977, 8.337, 2.963], [1.99, 9.72, 1.009], [0.0, 5.485, 4.888], [-0.031, 6.956, 6.825], [1.976, 8.337, 6.814], [1.989, 9.718, 4.86], [3.918, 0.052, 0.978], [3.946, 1.359, 2.947], [5.862, 2.744, 2.964], [5.846, 4.135, 1.008], [3.918, -0.002, 4.888], [3.89, 1.359, 6.829], [5.862, 2.743, 6.813], [5.847, 4.134, 4.86], [3.918, 5.541, 0.978], [3.887, 6.897, 2.948], [5.86, 8.337, 2.963], [5.846, 9.72, 0.946], [3.918, 5.487, 4.888], [3.949, 6.897, 6.828], [5.859, 8.337, 6.813], [5.847, 9.718, 4.916]]}}, "superlattice_before_relaxing": {"cell_A": [[7.836, 0.0, 0.0], [0.0, 11.082, 0.0], [0.0, 0.0, 31.063]], "symbols": ["Si", "Si", "Si", "Ge", "Si", "Si", "Si", "Si", "Ge", "Si", "Si", "Si", "Ge", "Si", "Si", "Si", "Si", "Si", "Si", "Si", "Si", "Ge", "Ge", "Si", "Ge", "Si", "Ge", "Si", "Si", "Ge", "Si", "Si", "Si", "Si", "Si", "Ge", "Si", "Si", "Si", "Si", "Ge", "Si", "Si", "Si", "Ge", "Si", "Si", "Si", "Si", "Si", "Si", "Si", "Si", "Ge", "Ge", "Si", "Ge", "Si", "Ge", "Si", "Si", "Ge", "Si", "Si", "Ge", "Si", "Ge", "Ge", "Ge", "Si", "Si", "Si", "Ge", "Ge", "Si", "Ge", "Ge", "Ge", "Ge", "Si", "Si", "Si", "Si", "Ge", "Si", "Si", "Ge", "Si", "Si", "Ge", "Ge", "Ge", "Si", "Ge", "Si", "Si", "Ge", "Si", "Ge", "Ge", "Ge", "Si", "Si", "Si", "Ge", "Ge", "Si", "Ge", "Ge", "Ge", "Ge", "Si", "Si", "Si", "Si", "Ge", "Si", "Si", "Ge", "Si", "Si", "Ge", "Ge", "Ge", "Si", "Ge", "Si", "Si"], "positions_A": [[0.008, 0.001, 0.968], [7.834, 1.381, 2.899], [1.959, 2.722, 2.919], [1.95, 4.114, 0.967], [0.004, 11.077, 4.814], [0.024, 1.366, 6.738], [1.938, 2.748, 6.718], [1.976, 4.135, 4.814], [7.816, 5.564, 0.968], [0.024, 6.962, 2.897], [1.958, 8.315, 2.896], [1.956, 9.702, 0.975], [0.007, 5.541, 4.815], [7.833, 6.979, 6.742], [1.938, 8.342, 6.744], [1.953, 9.707, 4.809], [3.912, 11.056, 0.987], [3.921, 1.373, 2.895], [5.878, 2.745, 2.896], [5.885, 4.142, 0.995], [3.916, 11.051, 4.795], [3.892, 1.36, 6.743], [5.9, 2.772, 6.742], [5.86, 4.163, 4.787], [3.936, 5.533, 0.989], [3.893, 6.939, 2.92], [5.877, 8.32, 2.9], [5.881, 9.728, 0.948], [3.911, 5.515, 4.795], [3.922, 6.958, 6.718], [5.898, 8.35, 6.74], [5.884, 9.734, 4.836], [0.008, 0.001, 8.679], [7.834, 1.381, 10.61], [1.959, 2.722, 10.63], [1.95, 4.114, 8.678], [0.004, 11.077, 12.525], [0.024, 1.366, 14.449], [1.938, 2.748, 14.428], [1.976, 4.135, 12.525], [7.816, 5.564, 8.679], [0.024, 6.962, 10.607], [1.958, 8.315, 10.606], [1.956, 9.702, 8.685], [0.007, 5.541, 12.526], [7.833, 6.979, 14.452], [1.938, 8.342, 14.455], [1.953, 9.707, 12.52], [3.912, 11.056, 8.698], [3.921, 1.373, 10.606], [5.878, 2.745, 10.607], [5.885, 4.142, 8.706], [3.916, 11.051, 12.506], [3.892, 1.36, 14.454], [5.9, 2.772, 14.453], [5.86, 4.163, 12.498], [3.936, 5.533, 8.7], [3.893, 6.939, 10.63], [5.877, 8.32, 10.611], [5.881, 9.728, 8.659], [3.911, 5.515, 12.506], [3.922, 6.958, 14.428], [5.898, 8.35, 14.451], [5.884, 9.734, 12.547], [0.0, 0.056, 16.399], [7.808, 1.412, 18.371], [1.974, 2.743, 18.384], [1.99, 4.135, 16.368], [0.0, 11.079, 20.309], [0.028, 1.412, 22.248], [1.974, 2.744, 22.234], [1.989, 4.134, 20.337], [7.836, 5.544, 16.399], [0.031, 6.956, 18.372], [1.977, 8.337, 18.385], [1.99, 9.72, 16.43], [0.0, 5.485, 20.309], [7.805, 6.956, 22.246], [1.976, 8.337, 22.235], [1.989, 9.718, 20.281], [3.918, 0.052, 16.399], [3.946, 1.359, 18.369], [5.862, 2.744, 18.385], [5.846, 4.135, 16.43], [3.918, 11.08, 20.309], [3.89, 1.359, 22.25], [5.862, 2.743, 22.235], [5.847, 4.134, 20.282], [3.918, 5.541, 16.399], [3.887, 6.897, 18.37], [5.86, 8.337, 18.384], [5.846, 9.72, 16.368], [3.918, 5.487, 20.309], [3.949, 6.897, 22.249], [5.859, 8.337, 22.234], [5.847, 9.718, 20.337], [0.0, 0.056, 24.22], [7.808, 1.412, 26.192], [1.974, 2.743, 26.205], [1.99, 4.135, 24.189], [0.0, 11.079, 28.13], [0.028, 1.412, 30.068], [1.974, 2.744, 30.055], [1.989, 4.134, 28.158], [7.836, 5.544, 24.22], [0.031, 6.956, 26.193], [1.977, 8.337, 26.206], [1.99, 9.72, 24.251], [0.0, 5.485, 28.13], [7.805, 6.956, 30.067], [1.976, 8.337, 30.056], [1.989, 9.718, 28.102], [3.918, 0.052, 24.22], [3.946, 1.359, 26.19], [5.862, 2.744, 26.206], [5.846, 4.135, 24.251], [3.918, 11.08, 28.13], [3.89, 1.359, 30.071], [5.862, 2.743, 30.055], [5.847, 4.134, 28.103], [3.918, 5.541, 24.22], [3.887, 6.897, 26.191], [5.86, 8.337, 26.205], [5.846, 9.72, 24.189], [3.918, 5.487, 28.13], [3.949, 6.897, 30.07], [5.859, 8.337, 30.055], [5.847, 9.718, 28.158]]}, "superlattice_after_relaxing": {"cell_A": [[7.836, 0.0, 0.0], [0.0, 11.082, 0.0], [0.0, 0.0, 31.063]], "symbols": ["Si", "Si", "Si", "Ge", "Si", "Si", "Si", "Si", "Ge", "Si", "Si", "Si", "Ge", "Si", "Si", "Si", "Si", "Si", "Si", "Si", "Si", "Ge", "Ge", "Si", "Ge", "Si", "Ge", "Si", "Si", "Ge", "Si", "Si", "Si", "Si", "Si", "Ge", "Si", "Si", "Si", "Si", "Ge", "Si", "Si", "Si", "Ge", "Si", "Si", "Si", "Si", "Si", "Si", "Si", "Si", "Ge", "Ge", "Si", "Ge", "Si", "Ge", "Si", "Si", "Ge", "Si", "Si", "Ge", "Si", "Ge", "Ge", "Ge", "Si", "Si", "Si", "Ge", "Ge", "Si", "Ge", "Ge", "Ge", "Ge", "Si", "Si", "Si", "Si", "Ge", "Si", "Si", "Ge", "Si", "Si", "Ge", "Ge", "Ge", "Si", "Ge", "Si", "Si", "Ge", "Si", "Ge", "Ge", "Ge", "Si", "Si", "Si", "Ge", "Ge", "Si", "Ge", "Ge", "Ge", "Ge", "Si", "Si", "Si", "Si", "Ge", "Si", "Si", "Ge", "Si", "Si", "Ge", "Ge", "Ge", "Si", "Ge", "Si", "Si"], "positions_A": [[0.004, 0.003, 0.968], [7.832, 1.378, 2.9], [1.96, 2.717, 2.919], [1.961, 4.096, 0.96], [0.004, 11.073, 4.81], [0.025, 1.365, 6.73], [1.938, 2.748, 6.709], [1.975, 4.136, 4.807], [7.812, 5.523, 0.988], [0.025, 6.959, 2.888], [1.96, 8.317, 2.888], [1.964, 9.731, 0.99], [0.007, 5.546, 4.812], [7.833, 6.979, 6.74], [1.938, 8.34, 6.741], [1.951, 9.701, 4.806], [3.913, 11.088, 0.953], [3.922, 1.373, 2.887], [5.876, 2.738, 2.901], [5.874, 4.116, 0.995], [3.915, 11.043, 4.782], [3.892, 1.357, 6.731], [5.9, 2.771, 6.733], [5.86, 4.166, 4.781], [3.941, 5.524, 0.989], [3.893, 6.94, 2.912], [5.876, 8.322, 2.883], [5.872, 9.739, 0.934], [3.91, 5.516, 4.788], [3.922, 6.957, 6.713], [5.899, 8.349, 6.732], [5.886, 9.729, 4.826], [0.008, 0.001, 8.668], [7.834, 1.374, 10.601], [1.958, 2.715, 10.622], [1.951, 4.111, 8.672], [0.007, 11.076, 12.521], [0.03, 1.403, 14.414], [1.946, 2.771, 14.418], [1.98, 4.137, 12.506], [7.816, 5.563, 8.675], [0.025, 6.965, 10.6], [1.958, 8.318, 10.597], [1.956, 9.703, 8.677], [0.008, 5.538, 12.513], [7.836, 6.979, 14.437], [1.946, 8.324, 14.43], [1.955, 9.704, 12.512], [3.912, 11.056, 8.691], [3.922, 1.368, 10.603], [5.879, 2.739, 10.596], [5.885, 4.138, 8.699], [3.913, 11.049, 12.509], [3.888, 1.367, 14.454], [5.892, 2.772, 14.419], [5.857, 4.167, 12.476], [3.938, 5.533, 8.699], [3.894, 6.945, 10.627], [5.879, 8.326, 10.603], [5.881, 9.73, 8.648], [3.91, 5.513, 12.495], [3.919, 6.928, 14.44], [5.891, 8.322, 14.428], [5.883, 9.733, 12.546], [0.005, 0.054, 16.398], [7.81, 1.414, 18.369], [1.972, 2.747, 18.385], [1.979, 4.151, 16.374], [-0.001, 11.085, 20.312], [0.028, 1.411, 22.256], [1.974, 2.742, 22.242], [1.99, 4.129, 20.343], [7.84, 5.585, 16.379], [0.032, 6.959, 18.381], [1.975, 8.339, 18.391], [1.982, 9.691, 16.412], [-0.0, 5.479, 20.311], [7.804, 6.957, 22.248], [1.975, 8.341, 22.238], [1.991, 9.727, 20.284], [3.915, 0.019, 16.435], [3.945, 1.359, 18.378], [5.863, 2.748, 18.38], [5.856, 4.159, 16.431], [3.918, 11.089, 20.323], [3.89, 1.361, 22.263], [5.863, 2.742, 22.244], [5.846, 4.127, 20.287], [3.913, 5.55, 16.4], [3.886, 6.897, 18.378], [5.861, 8.336, 18.402], [5.856, 9.71, 16.383], [3.918, 5.484, 20.316], [3.949, 6.899, 22.253], [5.859, 8.341, 22.241], [5.845, 9.725, 20.347], [-0.0, 0.058, 24.23], [7.808, 1.419, 26.201], [1.974, 2.749, 26.214], [1.989, 4.136, 24.194], [-0.002, 11.082, 28.134], [0.024, 1.373, 30.104], [1.966, 2.719, 30.064], [1.987, 4.129, 28.177], [7.836, 5.546, 24.224], [0.032, 6.955, 26.201], [1.978, 8.337, 26.216], [1.99, 9.721, 24.259], [-0.001, 5.487, 28.143], [7.802, 6.958, 30.083], [1.967, 8.358, 30.081], [1.987, 9.722, 28.111], [3.918, 0.053, 24.228], [3.946, 1.364, 26.193], [5.861, 2.748, 26.218], [5.846, 4.137, 24.259], [3.92, 11.084, 28.127], [3.893, 1.35, 30.071], [5.87, 2.741, 30.09], [5.849, 4.127, 28.125], [3.917, 5.541, 24.221], [3.886, 6.891, 26.194], [5.859, 8.333, 26.213], [5.846, 9.721, 24.199], [3.919, 5.488, 28.141], [3.952, 6.929, 30.058], [5.867, 8.369, 30.077], [5.848, 9.722, 28.16]]}, "run_times": ["r²SCAN+rVV10 relaxation of a strained layer in VASP, 2 runs (32 atoms): 837 to 1,035 s each on 16 vCPUs (AMD EPYC).", "r²SCAN and HSE06 levels of a strained layer in VASP, 2 runs (32 atoms): 865 to 1,594 s each on 16 vCPUs (AMD EPYC, Intel Xeon).", "r²SCAN levels of a strained layer, without and with spin–orbit coupling, in VASP, 2 runs (32 atoms): 510 to 522 s each on 16 vCPUs (AMD EPYC, Intel Xeon).", "r²SCAN relaxation of the superlattice in VASP (128 atoms): 1,032 s on 60 vCPUs (AMD EPYC)."]}